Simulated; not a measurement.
{"formula": "HfTiPt6", "space_group": "P4/mmm", "property": "electric field gradients and quadrupole couplings", "method": {"name": "r²SCAN", "program": "dft", "known_error": "These runs use's own PAW data, which differ from the ground state's."}, "notes": ["The gradients are for atoms at rest. Vzz is the tensor's principal value of largest size. A coupling is the size of eQVzz/h, for the isotope's tabulated quadrupole moment Q (Stone, IAEA, INDC(NDS)-0833, 2021). A site's number counts its element's sites in the structure's order.", "Spin–orbit coupling is left out, which can move the gradients at and beside Hf and Pt. In our tests it moved some heavy elements' by next to nothing, and Bi's in Bi₂Se₃ by over half."], "caution": "Some of these results are doubtful; see the notes after them.", "structure": {"cell": {"a": 3.967, "c": 7.923}, "sites": [["Hf", "1a", 0, 0, 0], ["Ti", "1b", 0, 0, 0.5], ["Pt", "1c", 0.5, 0.5, 0], ["Pt", "1d", 0.5, 0.5, 0.5], ["Pt", "4i", 0, 0.5, 0.2561]], "relaxed_in": "r²SCAN", "starting_structure": "a calculated one from the Alexandria database"}, "values": {"sites": {"Hf": {"Vzz_1e21_V_per_m2": null}, "Ti": {"Vzz_1e21_V_per_m2": 0.05, "asymmetry": 0.0, "isotope": "49Ti", "quadrupole_coupling_size_MHz": 0.328, "highest_NQR_line_MHz": 0.07}, "Pt1": {"Vzz_1e21_V_per_m2": -10.5, "asymmetry": 0.0, "Vzz_axis": "along c"}, "Pt2": {"Vzz_1e21_V_per_m2": -9.11, "asymmetry": 0.0, "Vzz_axis": "along c"}, "Pt3": {"Vzz_1e21_V_per_m2": -9.66, "asymmetry": 0.02, "Vzz_axis": "at right angles to c"}}}, "ground_state": {"method": "r²SCAN", "program": "dft", "energy_above_hull_meV_per_atom": 9, "magnetic_order": "none"}, "notes_on_the_results": {"notes": ["In 10²¹ V/m², Vzz comes out as +0.31 (asymmetry 0.00) at Hf. That isn't given as a value, since it changes much with the k-points.", "By Löwdin's projections in the DFT code, Pt1's d orbitals hold 8.97 electrons, and dxy + dx²−y² − (dxz + dyz)/2 − dz² is −0.02, with z along the axis of Vzz; Pt2's d orbitals hold 8.98 electrons, and dxy + dx²−y² − (dxz + dyz)/2 − dz² is −0.03, with z along the axis of Vzz; Pt3's d orbitals hold 8.98 electrons, and dxy + dx²−y² − (dxz + dyz)/2 − dz² is −0.02, with z along the axis of Vzz. These counts move charge from anions to cations, so they compare only between sites with like neighbours, and to about 0.03 electron. A positive imbalance makes Vzz more positive, but uneven p orbitals, which aren't counted, often outweigh it.", "The gradient at Pt1, Pt2 and Pt3 is what is left of large parts that cancel.", "At Ti, a coarser mesh of k-points may change the gradient by up to a quarter, or by 0.04 × 10²¹ V/m² where it is small.", "We haven't compared a gradient at Pt1, Pt2 and Pt3 with measurement, so the known error doesn't cover it."]}, "run_times": {"this_property": ["r²SCAN single point with electric field gradients (8 atoms, 3,150 k-points): 60 s on 4 vCPUs (Intel Xeon).", "r²SCAN single point with electric field gradients on a coarser k-mesh as a check (8 atoms, 1,536 k-points): 73 s on 4 vCPUs (Intel Xeon).", "r²SCAN single point (8 atoms, 810 k-points): 26 s on 4 vCPUs (AMD EPYC).", "Together these used 11 vCPU-minutes."]}}